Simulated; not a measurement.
{"formula": "C6H12N2O7Te", "space_group": "P-1", "property": "refractive index and optical absorption", "method": {"name": "r²SCAN+rVV10 by independent particles, moved to HSE06's gap, without excitons, local fields, phonons or spin–orbit coupling", "program": "dft", "known_error": "In our tests on three crystals of molecules or rare-gas atoms the refractive index was 6 to 9% too high, partly because their relaxed cells are denser than the measured ones."}, "notes": ["If p, d or f levels of Te form a band edge, spin–orbit coupling mixes them, which can brighten a weak or forbidden transition, though not one that parity forbids, and can shrink the spread between polarisations.", "The onsets rest on HSE06's gap, which is too narrow in such crystals, and leave out excitons, which lower a real edge and so take back much of that error, or reverse it. In our two tests, that gap lay 0.3 and 0.4 eV above the measured edge of absorption.", "Coordinates of k are in the reciprocal axes of the conventional cell.", "The remaining notes are on the crystal's structure and ground state.", "In a crystal of molecules, the gap in r²SCAN+rVV10 was typically 35 to 45% narrower than by G₀W₀ in our tests."], "structure": {"cell": {"a": 6.999, "b": 7.384, "c": 10.518, "alpha": 70.26, "beta": 79.05, "gamma": 89.94}, "sites": [["C", "2i", 0.0522, 0.2431, 0.3615], ["C", "2i", 0.0602, 0.2734, 0.4841], ["C", "2i", 0.1089, 0.7694, 0.4139], ["C", "2i", 0.2478, 0.354, 0.4963], ["C", "2i", 0.2758, 0.8482, 0.5679], ["C", "2i", 0.2798, 0.8306, 0.4404], ["H", "2i", 0.0547, 0.4402, 0.8779], ["H", "2i", 0.0966, 0.8554, 0.7993], ["H", "2i", 0.1103, 0.7523, 0.3155], ["H", "2i", 0.1399, 0.0245, 0.0723], ["H", "2i", 0.1823, 0.2657, 0.2816], ["H", "2i", 0.1644, 0.3013, 0.7051], ["H", "2i", 0.3569, 0.4776, 0.9252], ["H", "2i", 0.3942, 0.4206, 0.6238], ["H", "2i", 0.3735, 0.548, 0.2139], ["H", "2i", 0.4054, 0.888, 0.5975], ["H", "2i", 0.4134, 0.8632, 0.3631], ["H", "2i", 0.4379, 0.0719, 0.1138], ["O", "2i", 0.0351, 0.6304, 0.154], ["O", "2i", 0.0747, 0.8832, 0.8915], ["O", "2i", 0.2296, 0.5346, 0.9387], ["O", "2i", 0.2633, 0.9579, 0.0727], ["O", "2i", 0.3772, 0.4266, 0.3905], ["O", "2i", 0.433, 0.6213, 0.1172], ["O", "2i", 0.4722, 0.8537, 0.8571], ["N", "2i", 0.1114, 0.8167, 0.6631], ["N", "2i", 0.2726, 0.3477, 0.62], ["Te", "2i", 0.2512, 0.7485, 0.0029]], "relaxed_in": "r²SCAN+rVV10", "starting_structure": "a measured one from the Crystallography Open Database"}, "values": {"refractive_index_at_long_wavelengths": 1.72, "electronic_permittivity": 2.96, "refractive_index_at_589_nm": 1.75, "refractive_index_at_589_nm_by_polarisation": {"at 28° from b": 1.57, "at 39° from c": 1.82, "at 34° from a": 1.86}, "birefringence_at_long_wavelengths": 0.256, "birefringence_at_589_nm": 0.286, "abbe_number": 29, "onset_of_direct_absorption_at_1_per_μm_eV": 4.49, "onset_above_band_gap_eV": 0.25, "onset_of_direct_absorption_at_10_per_μm_eV": 4.93, "direct_absorption_at_589_nm_per_μm": 0, "efficiency_of_an_ideal_solar_cell_0.5_μm_thick_by_direct_absorption_percent": 0.0}, "ground_state": {"method": "r²SCAN+rVV10", "program": "dft", "energy_above_hull_meV_per_atom": 204, "magnetic_order": "none"}, "notes_on_the_results": {"notes": ["Every transition is moved up by 0.83 eV, which makes the least direct gap 4.25 eV, as in HSE06. That is also its band gap, to within 0.02 eV.", "The transition across r²SCAN+rVV10's least direct gap, at the zone-boundary point k = (0, 0.5, 0.5), is forbidden or nearly so: its Kane energy 2|p|²/m is under 0.01 eV. The first transition at that point whose mean Kane energy is 1 eV or more lies 1.02 eV higher.", "Some polarisation reaches 1 per μm at 4.45 eV, and at 4.84 eV all of them do, a spread of 0.39 eV. The first polarisation lies at 8° from a and the last at 35° from b, 81° apart.", "Up to 11 eV, the mean ε₂, smoothed by 0.1 eV, has peaks of 2.7 at 5.9 eV, 2.2 at 6.8 eV and 1.4 at 8.0 eV."]}, "run_times": {"this_property": ["HSE06 single point with band energies (56 atoms, 12 k-points, bands at 4 k-points): 19 s on 16 vCPUs (AMD EPYC).", "r²SCAN+rVV10 single point with independent-particle optics (56 atoms, 48 k-points, 231 bands, k·p interpolation between the k-points): 97 s on 16 vCPUs (Intel Xeon).", "r²SCAN+rVV10 single point with independent-particle optics (56 atoms, 48 k-points, 1 k-point for the optics, 77 empty bands): 46 s on 16 vCPUs (Intel Xeon).", "Together these used 43 vCPU-minutes."]}}